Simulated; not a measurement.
{"formula": "CaCuSn3", "space_group": "Cmmm", "property": "surface energy and work function", "of": {"face": "(0 1 0)", "termination": "2 Sn, with Cu at 1.27 Å beneath it as cut"}, "method": {"name": "r²SCAN on a slab", "program": "dft", "known_error": "In our r²SCAN tests, work functions were 0.2 eV too low on average and up to 0.7 (37 faces of 16 crystals), and five elements' mean surface energies within 21% of measurement; compounds' are untested."}, "notes": ["The surface stress is rough: in our test on one face of a metal, it went from 0.8 to 1.9 N/m with the mesh and the thickness.", "The cut breaks 9.6 Sn–Sn (2.85 to 2.87 Å) bonds per nm², for the two new faces together.", "The slab is bare and stoichiometric. A learned potential (PET-OMat) chose its cut and starting positions, from which r²SCAN relaxed it, with its middle held. A reconstruction may have been missed, and no other thickness was tried.", "The values leave out spin–orbit coupling.", "The remaining notes are on the crystal's structure and ground state.", "r²SCAN puts grey tin, the reference for Sn, about 0.1 eV per atom too far below white tin, the metal (against the real difference in Mehl et al., arXiv:2010.07168). So a metal's formation energy can be about 0.1 eV too high for each Sn atom, as our fit to measured intermetallics also finds, with a wide scatter. That changes its energy above the hull only where elemental Sn is a competing phase."], "structure": {"cell": {"a": 4.545, "b": 24.104, "c": 4.56}, "sites": [["Ca", "4i", 0, 0.1696, 0], ["Cu", "4j", 0, 0.3879, 0.5], ["Sn", "4i", 0, 0.4408, 0], ["Sn", "4j", 0, 0.0595, 0.5], ["Sn", "4j", 0, 0.2841, 0.5]], "relaxed_in": "r²SCAN", "starting_structure": "a calculated one from the Alexandria database", "slab": {"atoms": 10, "thickness_A": 12.1, "surface_cell": {"a": 4.56, "b": 4.55, "gamma": 90.0}}}, "values": {"surface_energy_J_per_m2": 0.82, "work_function_eV": 4.94, "tensile_surface_stress_averaged_over_directions_N_per_m": 2.8, "outer_atoms_move_out_from_slab_middle_A": {"Sn": 0.24}}, "ground_state": {"method": "r²SCAN", "program": "dft", "energy_above_hull_meV_per_atom": 29, "magnetic_order": "none"}, "run_times": {"this_property": ["The learned potential PET-OMat, first guess at the structure, which DFT may not use (10 atoms): 7 s on 4 vCPUs (AMD EPYC).", "The learned potential PET-OMat, screening and relaxations of candidate slabs, 3 runs (at most 112 atoms): from 30 s (1 face) to 5.5 min (14 faces) on 16 vCPUs, summing to 7.5 min.", "r²SCAN relaxation in a fixed cell (40 atoms, 18 k-points, cell with vacuum, 6 steps): 1.9 min on 16 vCPUs (AMD EPYC).", "r²SCAN single point (40 atoms, 45 k-points, cell with vacuum): 5 s on one H100 GPU.", "r²SCAN single point, 2 runs (10 atoms): 76 s (864 k-points) and 2.8 min (990 k-points) on 4 vCPUs (Intel Xeon 6975P-C).", "r²SCAN relaxation in a fixed cell, 3 runs (cell with vacuum): from 38 s (10 atoms, 64 k-points, 4 steps) to 98 s (30 atoms, 24 k-points, 6 steps) on 16 vCPUs (Intel Xeon), summing to 3.6 min.", "r²SCAN single point (10 atoms, 144 k-points, cell with vacuum): 99 s on 4 vCPUs (Intel Xeon).", "r²SCAN single point, 3 runs: from 13 s (10 atoms, 900 k-points) to 3.8 min (30 atoms, 60 k-points, cell with vacuum) on 16 vCPUs, summing to 6.7 min.", "Together these used 5.7 vCPU-hours and 5 s of an H100.", "These runs were for 4 cuts of its faces together."]}}